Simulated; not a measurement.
{"formula": "Bi2PdO4", "space_group": "P4/ncc", "property": "surface energy and band edges", "of": {"face": "(0 0 1)", "termination": "PdO4, with 4 Bi at 0.97 Å beneath it as cut"}, "method": {"name": "r²SCAN on a slab, with HSE06 for the band edges that are marked so", "program": "dft", "known_error": "In our tests on ten faces, ionisation energies were on average 0.4 eV off in HSE06 and 0.8 in r²SCAN, and up to 1.1 and 1.7 too low (MgO), and seven faces' affinities 0.3 and 0.4 eV off on average, and up to 0.9 and 1.2; the surface energy is untested."}, "notes": ["The cut breaks 10.7 Bi–O (2.33 Å) bonds per nm², for the two new faces together.", "The slab is bare and stoichiometric. A learned potential (PET-OMat) chose its cut and starting positions, from which r²SCAN relaxed it, with its middle held. A reconstruction may have been missed."], "caution": "The crystal's structure or ground state is in some doubt; see the notes after the results.", "structure": {"origin_choice": 2, "cell": {"a": 8.654, "c": 5.948}, "sites": [["Bi", "8f", 0.0787, 0.9213, 0.25], ["Pd", "4c", 0.25, 0.25, 0.0811], ["O", "16g", 0.0432, 0.1406, 0.0879]], "relaxed_in": "r²SCAN", "starting_structure": "a measured one from the Crystallography Open Database", "slab": {"atoms": 84, "thickness_A": 17.8, "surface_cell": {"a": 8.65, "b": 8.65, "gamma": 90.0}}}, "values": {"surface_energy_J_per_m2": 0.5, "ionisation_energy_eV": 4.16, "electron_affinity_eV": 3.9, "ionisation_energy_hse06_eV": 4.88, "electron_affinity_hse06_eV": 3.42, "gap_at_face_eV": 0.26, "tensile_surface_stress_averaged_over_directions_N_per_m": 0.8, "outer_atoms_move_out_from_slab_middle_A": {"O": -0.2, "Pd": -0.08}}, "ground_state": {"method": "r²SCAN", "program": "dft", "energy_above_hull_meV_per_atom": 0, "magnetic_order": "none"}, "notes_on_the_results": {"notes": ["The values leave out spin–orbit coupling, which takes the crystal's gap from 0.26 to 0.25 eV, and can move both band edges.", "The remaining notes are on the crystal's structure and ground state.", "The ground state's band edges weren't searched for again with spin–orbit coupling, so its gap with that may be too wide.", "In r²SCAN, a gap as narrow as this crystal's is often half the real one, or less."]}, "run_times": {"this_property": ["The learned potential PET-OMat, first guess at the structure, which DFT may not use (28 atoms): 10 s on 4 vCPUs (AMD EPYC).", "The learned potential PET-OMat, screening and relaxations of candidate slabs, 4 runs: from 2.2 min (at most 128 atoms, 1 face) to 11 min (at most 128 atoms, 12 faces) on 16 vCPUs (AMD EPYC), summing to 23 min.", "r²SCAN relaxation in a fixed cell, 6 runs (cell with vacuum): from 22 s (56 atoms, 9 k-points, 6 steps) to 3.4 min (140 atoms, 9 k-points, 5 steps) on 16 vCPUs, summing to 8.1 min.", "r²SCAN single point, 8 runs (cell with vacuum): from 16 s (56 atoms, 6 k-points) to 2.1 min (140 atoms, 9 k-points) on 16 vCPUs (AMD EPYC), summing to 6.2 min.", "r²SCAN single point, 4 runs: from 28 s (56 atoms, 4 k-points, cell with vacuum) to 41 s (28 atoms, 72 k-points) on 4 vCPUs (AMD EPYC), summing to 2.1 min.", "r²SCAN single point with band energies, 3 runs (cell with vacuum): from 60 s (84 atoms, 16 k-points, bands at 11 k-points) to 4.1 min (140 atoms, 9 k-points, bands at 14 k-points) on 16 vCPUs (AMD EPYC), summing to 6.7 min.", "r²SCAN single point with band energies (28 atoms, 54 k-points, bands at 1 k-point): 18 s on 4 vCPUs (AMD EPYC).", "HSE06 single point with band energies (28 atoms, 54 k-points, bands at 3 k-points): 47 s on 32 vCPUs (AMD EPYC).", "HSE06 single point, 3 runs (cell with vacuum): from 78 s (56 atoms, 4 k-points) to 4.8 min (84 atoms, 4 k-points) on 16 vCPUs (AMD EPYC), summing to 7.8 min.", "Together these used 14 vCPU-hours.", "These runs were for 3 cuts of its faces together."]}}